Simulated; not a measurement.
{"film": "HfSi", "face": "HfSi(210)", "precursor": "HfF4", "co_reactants": ["Si2Cl6", "H2"], "about": "A calculated cycle of thermal atomic layer deposition (ALD), in growth on one face of the film itself, so it says nothing of nucleation on another material. Its values are calculated, and use a measurement only where they say so. The precursor and the process may never have been tried, and volatility wasn't calculated. * marks an adsorbed species, (g) a gas and (s) a solid. Formulas show which atoms are joined, and no multiple bonds.", "caveat": "In rev-vdW-DF2's tests of this slab with Cl, CO and an adatom, a finer k-mesh than the energies' moved an energy of adsorption by up to 0.004 eV (0.2%), a wider cell (where the site was the same) by 0.009 eV (0.5%), and more held layers by 0.07 eV (4.1%), where the percentages are of those energies' mean size.", "series": ["Thermal ALD on HfSi(210) with Si2Cl6 and then H2, in which the metal's precursor changes", "Thermal ALD on HfSi(210) from HfF4, in which the co-reactant changes", "Thermal ALD from HfF4 and Si2Cl6 and then H2, in which the film or its face changes"], "conditions": "HfF4 at 10 Pa for 2 s, then Si2Cl6 at 100 Pa for 10 s, then H2 at 100 Pa for 10 s, each followed by 5 s in vacuum. Single HfF4 units are in equilibrium with larger molecules, which are taken to land as such units with no barrier.", "method": {"slab": "The slab was cut from the crystal at rev-vdW-DF2's lattice (a = 6.878, b = 3.778, c = 5.234 Å), and is 6.0 Å thick, with its lowest 42% of atoms held and Si outermost. In rev-vdW-DF2 it had the lowest surface energy of 39 endings of 9 low-index faces that aren't polar, each in its smallest cell, at chemical potentials midway between those of the film's equilibria with its two neighbouring solids.", "dft": "Plane-wave PAW DFT in our DFT code. Each adsorbed fragment and each step was calculated alone on a slab about 11 to 14 Å wide. Learned potentials proposed poses and paths, and rev-vdW-DF2 gave the structures and the adsorbates' harmonic vibrations. r²SCAN+rVV10, optB88-vdW and RPBE are single points on those. optB88-vdW is close kin to rev-vdW-DF2, so their agreement shows little. RPBE has no dispersion, and can leave a molecule unbound on those structures, which acts as a false barrier to its landing, so its kinetics means little for bulky precursors.", "network": "The steps were listed by rule: the loss of each ligand, the scissions of small fragments, chosen transfers of H and of ligands, and the ways to volatile products. A step outside that list may be faster. A metal complex or silane that any of our cycles doses is taken only in the pose in which it lands, even where a step makes it on the face. Some have a form that is lower by 0.2 to about 2 eV, so such a step can be far too slow.", "rates": "Harmonic transition-state theory, on the adsorbates' own modes less a saddle's lowest, with those under 50 cm⁻¹ raised to that, and ideal gases with their full entropy. There's no tunnelling, and equivalent paths count once. Diffusion and a molecule's landing in its adsorbed state are assumed to have no barrier. An atom joins or leaves a solid, with no barrier, as a bare adatom. On a flat face a lone one usually lies well above the solid, so the last ligand may leave more easily at a real step or island. A metal atom can also do so with one of the face's O, as at a kink, and in a further run with one halogen. Either can give etching, which may or may not be real. Where DFT's layers of a compound film's own elements, or of Al or Zn, gather into islands, atoms also pass straight between those and the solids, which can speed etching as well as growth, though a step's values are a lone adatom's. Other atoms first have to leave theirs.", "simulation": "Our own mean-field rate equations, with 15 sites a nm² and nothing fitted to measurements, ran from the clean face for up to 100 cycles. Residues can go on building up for thousands, so even a growth that isn't marked as still changing may later fall, or stop. By-products never return, one with a metal, Si or B but no C or H leaves no faster than its vapour pressure in that functional allows (where it isn't also a reactant, and the calculated solids and 100 Pa of O2 can make it up; RPBE's is often many powers of ten above the others', and can give false etching), and the face keeps its structure. In a cycle, residues stay on top and block the face, and a solid that their chemical potentials favour is only noted. The precursor was also run by itself, on the steps that all its cycles on this face share, and once more with its metal's carbides, nitrides, oxides and phosphides free to grow and one atomic layer of the film within reach. Any carbon of its own can also become graphite, with no barrier, in a third such run, and in no other. In those three its own O, and its N except on a nitride, are crowded as its other fragments are. No other solid has a surface of its own, so the model can miss the growth of an oxide that ends a real window. The cycles ended sooner only where they repeated exactly, or were very slow to integrate. Any others are marked as still changing if their deposit varied by over 5% plus 0.005 atoms a nm² in the last 30, unless they swing. A swing's mean can depend on the time steps. The metal and each calculated compound of the film's two elements can grow, with no barrier to nucleation or to mixing, though a bare metal atom reaches a compound only through its pure solid, and one atomic layer of the earlier film can react in each cycle, or in the whole of a reactant's run by itself. Many windows rest on that depth. Si or B that nothing takes up stays adsorbed, so its dose limits itself by assumption. Bare foreign adatoms that are under 1e-20 a site name no solid, unless the face also holds islands of them, or bare carbon chains.", "crowding": "A fragment's binding weakens as in DFT's layers of it, or of one with the same two or more atoms other than H, and steeply beyond the densest, which a small cell can make too sharp for a large ligand. Any other, and NH3, is raised by the layer's spreading pressure times its van der Waals footprint, and if it's volatile by at most its binding. Any attraction in DFT's layers is left out, unless single atoms gather into islands. A gas with a calculated vapour pressure counts as volatile above 1e-4 Pa, a sharp switch that can itself start or stop the growth. Only this cycle's own layers lend their curves, so another cycle on this face may crowd the same fragment differently. A molecule that may lie on top of the layer takes almost no room, so one that evaporates slowly can pile up past a layer. A metal complex's saddle is raised as its reactants are, and any other by the mean of its two sides. There are no hydrogen bonds between unlike species, so NH3 and H2O are hindered too much. In 5678 of our rev-vdW-DF2 calculations of a fragment or a saddle in a layer of another, made after this rule was chosen, the mean rise was 0.52 eV, and 0.80 eV by this rule, whose mean error was 0.50 eV (77% of the rises' mean size). 40% of those layers were of O, CO, Cl or F, and 75% on pure metals. A full layer can jam, since a step's products need their whole size in it, which can give a false lack of growth. Growth can be very sensitive to those sizes: making one residue 7% smaller cut one cycle's a hundredfold, and giving fragments that differ only in H their own sizes, in place of one, moved some onsets by over 200 K, in several functionals alike. The model also assumes that H crowds only H, that bare metal atoms crowd only each other, that a co-reactant's own O, N, halogen, Si, B, Al or Zn species crowd only each other (but for O beside a halide or oxide precursor), and that all the rest crowd each other. In DFT's layers those groups do crowd each other. The assumption stands in for a real layer's defects and for reactions on top of it, so the groups' amounts can add up to more than a real face holds. One further run has a single group."}, "checks_against_measurements": ["This model missed our pass mark against published processes (70% of each outcome right, and temperatures within 50 K, better than guessing their median and 75% in order). So did an earlier version, whose cases guided its changes. It ran at its own doses, on flat faces, and is fitted to no case, but wasn't built blind to any. Growth counted, self-limited or not, at any temperature that the paper tried, unless one foreign solid stayed favoured. The figures are rev-vdW-DF2's. Its new cases are too few for a pass. Of 6 processes that grew the metal, it grew it in 3, but all of those are just old cases with one more dose. In 6 that grew an oxide or a nitride, it grew no metal, but nothing else either. For 7 precursors, its temperatures of decomposition were a mean 219 K from the published ones (42% of the absolute temperature; +162 K with its sign), or 120 K (23%; +40 K) if their carbon can become graphite, against 85 K for guessing their median. Many of the published ones are only upper bounds, and one is disputed. On the old cases, which are no test of the changes, it grew the metal in 19 of the 24 that did (RPBE in 4, and rev-vdW-DF2 in 2 if every adsorbate crowds every other), and wrongly in 3 of the 11 that didn't. It was off by 78 K (16%; +58 K) in 18 lowest reported temperatures of growth, against 47 K for guessing, and by 267 K (50%; +255 K) in 8 of decomposition, or 126 K (24%; +37 K) with graphite, against 86 K. Temperatures outside 50 to 650 °C count as those ends, and without graphite 9 of the 15 precursors didn't decompose below 650 °C. Most of the processes that grew the metal burn the ligands of Ru, Rh or Ir, and none confirms the model's growth from a chloride, or of a silicide or an aluminide.", "The model also missed our pass mark on published processes for Co, Cu, Ni, Pt, W and four nitrides, with no silicide or aluminide among them. They were listed beforehand, but the model was then changed after runs on closely related cycles, and a few weren't calculated. In rev-vdW-DF2 it grew the metal in 13 of 15 that did (7 if every adsorbate crowds every other, and 4 in RPBE), though two of those were only a Cu precursor's own decomposition. The count stayed at 13 until more of nitrogen's steps were added, which made it 14, but that came after these results had been seen, so the gain is no test. It grew the metal in just 2 of 12 more that had been set aside as poorer tests. It grew a conducting nitride in 2 of 10 that did, and only from 450 °C. Of 28 that gave an oxide, another nitride or nothing, it wrongly grew the conductor in 11 (4 with that crowding), and nothing in 14. With O₂ or O₃ as the only co-reactant, all 12 processes of Co, Cu, Ni and W really gave oxides, but it gave the metal in 7. It was off by a mean 122 K (23% of the absolute temperature; +89 K with its sign) in 11 lowest reported temperatures of growth, most of all on the nitrides, against 79 K for guessing their median. In 11 temperatures of decomposition, many only bounds and none on Cu or Ni, it was off by 264 K (51%; +264 K), or 135 K (26%; +84 K) with graphite, against 66 K. Those figures count as 650 °C the 2 that didn't grow below that, and the 7 that didn't decompose (1 with graphite).", "Against the tabulated enthalpies of 26 whole reactions of 12 precursors (halides, carbonyls and RuO₄), for each molecule of precursor, the mean absolute error was 1.57 eV (47% of the mean size) in rev-vdW-DF2, 1.59 (47%) in r²SCAN+rVV10, 1.94 (57%) in optB88-vdW and 1.76 (52%) in RPBE. Every one was too far uphill in every method, so the methods' spread doesn't show this error. VASP repeated three of them in all but RPBE, and was a further 0.05 to 0.36 eV uphill (2% to 13% of the error). In rev-vdW-DF2, 93 differences between them of over 0.3 eV (5.1 on average) were 15% off, and 95% had the right sign. So rev-vdW-DF2 missed our pass mark (0.5 eV and 15%). For 3 that burn two precursors' ligands, the mean absolute error was 5.53 eV (8.9% of the mean size) in rev-vdW-DF2, 4.46 (7.1%) in r²SCAN+rVV10, 5.67 (9.1%) in optB88-vdW and 4.88 (7.8%) in RPBE. So rev-vdW-DF2 missed our pass mark (the same).", "Against 15 barriers of small molecules on Ru, Rh, Ir and NiAl, derived from measurements (three are those of functionals that match molecular beams, one of them RPBE), the mean absolute error was 0.41 eV (46% of the mean size) in rev-vdW-DF2, 0.50 (55%) in r²SCAN+rVV10, 0.35 (39%) in optB88-vdW and 0.16 (18%) in RPBE. On average rev-vdW-DF2 put the 7 from the gas 0.56 eV (77%) too low, the 5 splittings on the surface 0.29 eV (31%) too low and the 3 recombinations 0.28 eV (22%) too high. In rev-vdW-DF2, 29 differences between them of over 0.2 eV (0.87 on average) were 58% off, and 86% had the right sign. So rev-vdW-DF2 missed our pass mark (0.2 eV and 25%, with differences under 50% off and 85% right in sign). RPBE met it. Trends between faces are barely tested. No measured case had a halogen, a precursor or a large ligand, or was on Mo or a silicide.", "Against 9 binding energies of H, O and small molecules on Ru, Rh and Ir, derived from measurements, the mean absolute error was 0.33 eV (29% of the mean size) in rev-vdW-DF2, 0.49 (43%) in r²SCAN+rVV10, 0.33 (29%) in optB88-vdW and 0.29 (25%) in RPBE. In rev-vdW-DF2, all of them were too strong. RPBE's error is mostly that of NH₃ and two alkanes, which it binds too weakly or not at all. In rev-vdW-DF2, 7 differences between them of over 0.2 eV (0.61 on average) were 25% off, and 100% had the right sign. So rev-vdW-DF2 missed our pass mark (0.2 eV and 25%, with differences under 50% off and 85% right in sign). Trends between faces are barely tested. No measured case had a halogen, a precursor or a large ligand, or was on Mo or a compound."], "this_network": {"fragments": 50, "steps": {"with a saddle": 63, "with no saddle on their lowest proposed path": 2, "with an estimated top": 2, "dropped, since a fragment of theirs falls apart by itself": 3, "left out for want of a value": 2}, "layers": 9, "left_out": ["SiF* + H* → HF* + Si*", "SiCl* + H* → HCl* + Si*"]}, "how_steps_are_given": "Each functional's list is the reaction energy and the barrier (electronic, in eV), and log10 of the rate constant per second at 200, 300 and 400 °C. All are for the bare face, and count from reactants that lie apart, so crowding changes them. A rate is the constant times each reactant's coverage, and a landing's is for one site at its dose's pressure. The bonds and the prefactor are rev-vdW-DF2's, and the prefactor goes with the electronic barrier at 300 °C. The lists of fastest steps rank only scissions, chosen transfers and desorption, and not additions or most other reverse steps, which may be faster.", "cycle": {"simulation": "rev-vdW-DF2's at 400 °C", "outcome": "no growth of HfSi", "route": "A closed route for one unit of film, which doesn't run at any useful rate. It's pieced together from the commonest steps in any of that simulation's cycles, with a preference for taking up a co-reactant and for ordinary by-products.", "net": {"reaction": "HfF4(g) + 1/2 Si2Cl6(g) + 7/2 H2(g) → HfSi(s) + 3 HCl(g) + 4 HF(g)", "electronic energy, and free energy at 200, 300 and 400 °C with each gas at 1 bar, in eV": {"rev-vdW-DF2": [6.94, 5.82, 5.54, 5.26], "r²SCAN+rVV10": [7.13, 6.01, 5.72, 5.44], "optB88-vdW": [7.52, 6.41, 6.12, 5.84], "RPBE": [6.89, 5.77, 5.48, 5.2]}, "agreement": "The functionals agree on the sign at 300 °C, where they differ by up to 0.64 eV, or 11% of its mean size."}, "doses": [{"dose": "HfF4", "sum": "HfF4(g) → HfF4*", "steps": [{"step": "HfF4(g) → HfF4*", "rev-vdW-DF2": [-2.27, 0.0, 3.7, 3.7, 3.6], "r²SCAN+rVV10": [-2.7, 0.0, 3.3, 3.6, 3.6], "optB88-vdW": [-2.35, 0.0, 3.7, 3.7, 3.6], "RPBE": [-1.07, 0.0, 3.7, 3.7, 3.6]}]}, {"dose": "Si2Cl6", "sum": "HfF4* + 1/2 Si2Cl6(g) → HfSi(s) + 3 Cl* + 4 F*", "steps": [{"step": "Si2Cl6(g) → Si2Cl6*", "times": "1/2", "rev-vdW-DF2": [-1.58, 0.0, 4.7, 4.7, 4.6], "r²SCAN+rVV10": [-1.46, 0.0, 4.7, 4.7, 4.6], "optB88-vdW": [-1.66, 0.0, 4.7, 4.7, 4.6], "RPBE": [0.33, 0.33, -3.8, -3.0, -2.4]}, {"step": "Si2Cl6* → 2 SiCl3*", "times": "1/2", "note": "Its top isn't a converged saddle, but is held where a learned potential's was.", "rev-vdW-DF2": [-2.23, 0.0, 13.0, 13.1, 13.1], "r²SCAN+rVV10": [-2.22, 0.0, 13.0, 13.1, 13.1], "optB88-vdW": [-2.19, 0.0, 13.0, 13.1, 13.1], "RPBE": [-2.22, 0.0, 13.0, 13.1, 13.1], "log10_prefactor": 13.1}, {"step": "HfF4* → HfF3* + F*", "rev-vdW-DF2": [0.42, 0.82, 4.8, 6.3, 7.4], "r²SCAN+rVV10": [0.54, 0.93, 3.5, 5.3, 6.5], "optB88-vdW": [0.43, 0.82, 4.7, 6.3, 7.3], "RPBE": [0.16, 0.47, 8.5, 9.3, 10.0], "bonds_at_the_saddle": "Hf–F 3.46 Å", "log10_prefactor": 13.5}, {"step": "SiCl3* → SiCl2* + Cl*", "rev-vdW-DF2": [-0.35, 0.08, 12.0, 12.1, 12.2], "r²SCAN+rVV10": [-0.3, 0.12, 11.6, 11.8, 12.0], "optB88-vdW": [-0.35, 0.07, 12.1, 12.2, 12.3], "RPBE": [-0.27, 0.07, 12.1, 12.3, 12.3], "bonds_at_the_saddle": "Si–Cl 2.87 Å", "log10_prefactor": 12.8}, {"step": "HfF3* → HfF2* + F*", "rev-vdW-DF2": [0.71, 1.2, 0.0, 2.2, 3.8], "r²SCAN+rVV10": [0.85, 1.37, -1.8, 0.7, 2.5], "optB88-vdW": [0.7, 1.14, 0.6, 2.7, 4.2], "RPBE": [0.82, 1.15, 0.5, 2.7, 4.2], "bonds_at_the_saddle": "Hf–F 2.77 Å", "log10_prefactor": 12.8}, {"step": "SiCl2* → SiCl* + Cl*", "rev-vdW-DF2": [-0.29, 0.1, 11.8, 12.0, 12.1], "r²SCAN+rVV10": [-0.3, 0.17, 11.0, 11.3, 11.5], "optB88-vdW": [-0.36, 0.06, 12.1, 12.3, 12.4], "RPBE": [-0.42, 0.11, 11.7, 11.9, 12.0], "bonds_at_the_saddle": "Si–Cl 2.88 Å", "log10_prefactor": 12.8}, {"step": "HfF2* → HfF* + F*", "rev-vdW-DF2": [0.95, 1.61, -3.4, -0.4, 1.7], "r²SCAN+rVV10": [1.14, 1.83, -5.8, -2.4, 0.0], "optB88-vdW": [0.95, 1.63, -3.6, -0.5, 1.6], "RPBE": [0.63, 1.42, -1.3, 1.3, 3.1], "bonds_at_the_saddle": "Hf–F 4.15 Å", "log10_prefactor": 13.8}, {"step": "SiCl* → Cl* + Si*", "rev-vdW-DF2": [-0.46, 0.15, 11.3, 11.6, 11.8], "r²SCAN+rVV10": [-0.58, 0.17, 11.1, 11.4, 11.6], "optB88-vdW": [-0.44, 0.18, 11.0, 11.3, 11.5], "RPBE": [-0.55, 0.18, 10.9, 11.3, 11.5], "bonds_at_the_saddle": "Si–Cl 2.59 Å", "log10_prefactor": 12.9}, {"step": "HfF* → Hf* + F*", "rev-vdW-DF2": [0.95, 1.52, -4.0, -1.2, 0.8], "r²SCAN+rVV10": [1.1, 1.58, -4.7, -1.7, 0.3], "optB88-vdW": [0.92, 1.44, -3.3, -0.6, 1.3], "RPBE": [1.08, 1.61, -5.0, -2.0, 0.1], "bonds_at_the_saddle": "Hf–F 2.92 Å", "log10_prefactor": 12.1}, {"step": "Hf* → Hf(s)", "reaction_energy_eV": {"rev-vdW-DF2": -1.46, "r²SCAN+rVV10": -1.71, "optB88-vdW": -1.49, "RPBE": -1.51}}, {"step": "Hf(s) + Si* → HfSi(s)", "reaction_energy_eV": {"rev-vdW-DF2": -1.74, "r²SCAN+rVV10": -1.95, "optB88-vdW": -1.7, "RPBE": -1.73}}]}, {"dose": "H2", "sum": "7/2 H2(g) + 3 Cl* + 4 F* → 3 HCl(g) + 4 HF(g)", "steps": [{"step": "H2(g) → H2*", "times": "7/2", "rev-vdW-DF2": [-0.38, 0.0, 5.8, 5.7, 5.7], "r²SCAN+rVV10": [-0.44, 0.0, 5.8, 5.7, 5.7], "optB88-vdW": [-0.37, 0.0, 5.8, 5.7, 5.7], "RPBE": [-0.18, 0.0, 5.5, 5.4, 5.4]}, {"step": "H2* → 2 H*", "times": "7/2", "rev-vdW-DF2": [-0.09, 0.58, 7.4, 8.3, 8.9], "r²SCAN+rVV10": [-0.1, 0.61, 7.2, 8.1, 8.7], "optB88-vdW": [-0.05, 0.62, 7.1, 8.0, 8.7], "RPBE": [0.03, 0.65, 6.7, 7.7, 8.4], "bonds_at_the_saddle": "H–H 1.29 Å", "log10_prefactor": 13.4}, {"step": "Cl* + H* → HCl(g)", "times": "3", "note": "No minimum was found for HCl*, whose pieces stand for it.", "rev-vdW-DF2": [1.99, 1.99, -5.9, -2.2, 0.3], "r²SCAN+rVV10": [2.1, 2.1, -7.0, -3.1, -0.4], "optB88-vdW": [2.07, 2.07, -6.7, -2.9, -0.2], "RPBE": [1.53, 1.53, -0.9, 1.9, 3.8], "log10_prefactor": 15.3}, {"step": "F* + H* → HF*", "times": "4", "rev-vdW-DF2": [1.36, 1.4, -1.8, 0.9, 2.8], "r²SCAN+rVV10": [1.37, 1.41, -1.8, 0.9, 2.7], "optB88-vdW": [1.45, 1.48, -2.7, 0.2, 2.2], "RPBE": [1.29, 1.35, -1.0, 1.4, 3.2], "bonds_at_the_saddle": "F–H 1.14 Å", "log10_prefactor": 13.2}, {"step": "HF* → HF(g)", "times": "4", "rev-vdW-DF2": [0.64, 0.64, 8.3, 9.4, 10.2], "r²SCAN+rVV10": [0.75, 0.75, 7.1, 8.5, 9.4], "optB88-vdW": [0.65, 0.65, 8.2, 9.3, 10.1], "RPBE": [0.36, 0.36, 11.3, 11.9, 12.3], "log10_prefactor": 15.1}]}]}, "competing_reactions": {"fastest_steps_of_each_reactant_and_ligand": {"HfF4*": [{"step": "HfF4* → HfF3* + F*", "values": "as above"}, {"step": "HfF4* + Si* → HfF3* + SiF*", "note": "Its top is the highest of several saddles.", "rev-vdW-DF2": [1.04, 1.21, 0.1, 2.4, 3.9], "r²SCAN+rVV10": [1.27, 1.36, -1.4, 1.1, 2.9], "optB88-vdW": [1.01, 1.17, 0.6, 2.8, 4.3], "RPBE": [0.91, 1.0, 2.3, 4.2, 5.5], "bonds_at_the_saddle": "Hf–F 3.51 Å, F–Si 1.68 Å", "log10_prefactor": 13.0}, {"step": "HfF4* → HfF4(g)", "rev-vdW-DF2": [2.27, 2.27, -6.0, -2.0, 0.8], "r²SCAN+rVV10": [2.7, 2.7, -10.7, -5.8, -2.5], "optB88-vdW": [2.35, 2.35, -6.9, -2.7, 0.2], "RPBE": [1.07, 1.07, 6.8, 8.6, 9.8], "log10_prefactor": 17.9}], "Si2Cl6*": [{"step": "Si2Cl6* → SiCl2SiCl3* + Cl*", "note": "Its lowest proposed path had no saddle. Any further barrier is the height of a pose on that path over the lowest one.", "rev-vdW-DF2": [-1.77, 0.0, 13.0, 13.1, 13.1], "r²SCAN+rVV10": [-1.87, 0.0, 13.0, 13.1, 13.1], "optB88-vdW": [-1.81, 0.0, 13.0, 13.1, 13.1], "RPBE": [-2.02, 0.0, 13.0, 13.1, 13.1], "log10_prefactor": 13.1}, {"step": "Si2Cl6* → 2 SiCl3*", "values": "as above"}, {"step": "Si2Cl6* → Si2Cl6(g)", "rev-vdW-DF2": [1.58, 1.58, 1.2, 3.9, 5.8], "r²SCAN+rVV10": [1.46, 1.46, 2.5, 5.0, 6.7], "optB88-vdW": [1.66, 1.66, 0.3, 3.2, 5.2], "RPBE": [-0.33, 0.0, 13.0, 13.1, 13.1], "log10_prefactor": 17.8}], "H2*": [{"step": "H2* → H2(g)", "rev-vdW-DF2": [0.38, 0.38, 11.0, 11.6, 11.9], "r²SCAN+rVV10": [0.44, 0.44, 10.4, 11.1, 11.5], "optB88-vdW": [0.37, 0.37, 11.2, 11.7, 12.1], "RPBE": [0.18, 0.18, 13.0, 13.1, 13.1], "log10_prefactor": 14.9}, {"step": "H2* → 2 H*", "values": "as above"}, {"step": "H2* + F* → HF* + H*", "rev-vdW-DF2": [1.28, 1.62, -4.4, -1.5, 0.5], "r²SCAN+rVV10": [1.27, 1.67, -5.0, -2.0, 0.1], "optB88-vdW": [1.4, 1.72, -5.5, -2.4, -0.3], "RPBE": [1.32, 1.71, -5.4, -2.3, -0.2], "bonds_at_the_saddle": "H–H 1.35 Å, H–F 1.04 Å", "log10_prefactor": 12.7}]}, "the_precursor_alone": {"about": "One dose and purge of the precursor on the clean face at 400 °C, in rev-vdW-DF2's simulation.", "gases_given_off_less_taken_up_per_nm2": {}, "left_on_each_nm2": {"Si*": 0.06}}, "by_thermodynamics": {"about": "Each reactant's most favourable overall reaction by itself or with the film, whatever its rate, among the calculated solids and this network's gases, by rev-vdW-DF2's free energy at 300 °C.", "HfF4": {"reaction": "HfF4(g) → HfF4(s)", "electronic energy, and free energy at 200, 300 and 400 °C with each gas at 1 bar, in eV": {"rev-vdW-DF2": [-1.99, -0.91, -0.7, -0.5], "r²SCAN+rVV10": [-2.72, -1.64, -1.43, -1.23], "optB88-vdW": [-2.29, -1.21, -1.0, -0.8], "RPBE": [-0.54, 0.53, 0.74, 0.95]}, "agreement": "The functionals disagree on the sign at 300 °C, where they differ by up to 2.17 eV, or 224% of its mean size."}, "Si2Cl6": {"reaction": "5 HfSi(s) + Si2Cl6(g) → 7/2 HfSi2(s) + 3/2 HfCl4(g)", "electronic energy, and free energy at 200, 300 and 400 °C with each gas at 1 bar, in eV": {"rev-vdW-DF2": [-1.9, -2.44, -2.53, -2.63], "r²SCAN+rVV10": [-1.58, -2.12, -2.21, -2.31], "optB88-vdW": [-1.95, -2.48, -2.58, -2.67], "RPBE": [-2.02, -2.56, -2.65, -2.75]}, "agreement": "The functionals agree on the sign at 300 °C, where they differ by up to 0.44 eV, or 18% of its mean size."}, "H2": "none"}, "decomposition_in_the_gas": {"method": "Single points in Gaussian bases in our DFT code, on PBE0-D3(BJ) structures, for the single steps that a search with the learned potential OrbMol-v2 found likeliest. Saddles have transition-state theory's rates, and bonds that break without one a ceiling, from rejoining at every collision. The rates are for 10 Pa of the vapour in 100 Pa of N2, and are forward ones alone, so less is lost where the products rejoin. Surfaces, chains and routes of several steps aren't counted, and can be far faster. Against 5 measured rates of silanes' and aluminium alkyls' eliminations at high pressure, the rates were off by a mean factor of 18.1 in ωB97M-V, 19.8 in PBE0-D3(BJ) and 86.0 in r²SCAN-D4. As free-energy barriers, in ωB97M-V, 8 differences between them of over 0.2 eV (0.68 on average) were 29% off, and 100% had the right sign. So ωB97M-V missed our pass mark (tenfold, with differences under 50% off and 85% right in sign). No transition metal's rate was checked, nor the slowing at low pressure. These rates aren't in the simulation.", "HfF4": {"fastest_at_400_°C": "HfF4 → HfF3 + F", "doubts": ["Some of these results are doubtful; see the notes after them."], "log10 of a ceiling on the calculated channels' forward rate per second at 200, 300 and 400 °C": {"ωB97M-V": [-55.9, -43.1, -34.3], "PBE0-D3(BJ)": [-54.0, -41.6, -33.0], "r²SCAN-D4": [-55.5, -42.9, -34.1], "ωB97M(2)": [-55.4, -42.7, -33.9], "CCSD(T)": [-57.0, -43.9, -35.0]}, "notes_on_the_results": {"doubts": ["The splitting of Hf2F8 isn't counted as decomposition. In ωB97M-V, 4.24% of the formula units in 10 Pa are single HfF4 at 100 °C, and 100% at 400 °C. The total lacks their reactions with each other, and the oligomers' own channels."]}}, "Si2Cl6": {"fastest_at_400_°C": "Si2Cl6 → SiCl4 + SiCl2", "log10 of the calculated channels' forward rate per second at 200, 300 and 400 °C": {"ωB97M-V": [-7.2, -3.5, -1.0], "PBE0-D3(BJ)": [-7.7, -3.9, -1.3], "r²SCAN-D4": [-7.7, -4.0, -1.3], "ωB97M(2)": [-8.3, -4.4, -1.7], "CCSD(T)": [-8.8, -4.8, -2.1]}}, "H2": {"fastest_at_400_°C": "H2 → 2 H", "log10 of a ceiling on the calculated channels' forward rate per second at 200, 300 and 400 °C": {"ωB97M-V": [-39.8, -31.6, -25.8], "PBE0-D3(BJ)": [-38.0, -30.1, -24.5], "r²SCAN-D4": [-39.4, -31.3, -25.6], "ωB97M(2)": [-39.8, -31.6, -25.8], "CCSD(T)": [-40.2, -31.9, -26.1]}}}}, "simulated_growth": {"about": "Simulated every 25 °C. Growth is the metal's atoms a nm² in the last cycle, and counts from 0.15. It's unlimited, as in chemical vapour deposition, if it's over 30 or if a dose of the precursor by itself still deposits over a quarter as much after 200 to 1,900 s of it, on the shared steps, which lack any traps or routes that this cycle's add. That deposit may then still be changing, by tenfold or more. What one reactant deposits otherwise is named at about that share, and etching is a net loss of the metal. Such rates assume an endless supply of gas. Self-limited growth needn't be saturated, since the cycle may clear the residues that stop a reactant by itself. A window is where growth is self-limited, the metal's share of the deposit is within 9 at.% of the film's, the precursor doesn't go on depositing with its residues, and no foreign solid is named. One is named only if it's favoured at the end of every dose (in unlimited growth, of the precursor's), among the elements and the incomplete set of compounds, nearly all binary, that were calculated. The face also has to hold over one atom a nm² of each of its foreign elements, even if only in whole ligands, so a solid may be favoured within a window too. Of several, the one that gains most for each of its atoms is named, though another may be more stable. All four functionals put every checked deposition from a halide, a carbonyl or RuO4 too far uphill, by about half of its enthalpy's mean size, so a lack of growth, or etching, may be false even where they agree.", "doubt": "In rev-vdW-DF2 HfF4's dose is over 10,000 times its vapour pressure at 50 to 225 °C, so it would probably just condense there. The model doesn't let it, so any growth there may be false.", "rev-vdW-DF2": {"outcomes": {"50 °C": "no growth of HfSi, with solid HfCl3 favoured", "75 to 450 °C": "no growth of HfSi", "475 to 550 °C": "etching", "575 to 650 °C": "etching; a dose converts or removes nearly all of the main solid within reach, so the amounts may depend on that assumed depth"}, "°C": [100, 150, 200, 250, 300, 350, 400], "Hf in a cycle": [0, 0, 0, 0, 0, 0, 0], "Si in a cycle": [0.011, 0, 0, 0, 0, 0, 0], "Hf from the precursor alone": [0, 0, 0, 0, 0, 0, 0], "still_changing_in_the_last_cycle": "125 °C", "at_400_°C_where_the_cycles_give_no_growth": {"left_on_each_nm2": {"Cl*": 2.7}}}, "r²SCAN+rVV10": {"outcomes": {"50 °C": "no growth of HfSi, with solid HfF4 favoured", "75 to 575 °C": "no growth of HfSi", "600 to 650 °C": "etching"}, "°C": [100, 150, 200, 250, 300, 350, 400], "Hf in a cycle": [0, 0, 0, 0, 0, 0.0052, 0.018], "Si in a cycle": [0, 0.0085, 0, 0, 0.0058, 0.0052, 0.018], "Hf from the precursor alone": [0, 0, 0, 0, 0, 0, 0], "still_changing_in_the_last_cycle": "175 to 200 and 300 °C", "at_400_°C_where_the_cycles_give_no_growth": {"left_on_each_nm2": {"HfF3*": 3.1, "Cl*": 3.0, "HfF2*": 0.078}, "most_limiting_step": "HfF4* + SiCl3* → HfF3* + SiCl3F*, in the dose and purge of Si2Cl6. Its barrier on the bare face is 2.18 eV. Made ten times faster both ways, it raises the growth a few cycles later from 0.018 to 0.035, the most of 12 tried that pile up no residue. Over the last 20 of 200 more cycles the mean growth is 0.036 with that haste, and 0.018 without."}}, "optB88-vdW": {"outcomes": {"50 to 225 °C": "no growth of HfSi, with solid HfCl3 favoured", "250 to 425 °C": "no growth of HfSi", "450 to 500 °C": "etching", "525 °C": "etching; a dose converts or removes nearly all of the main solid within reach, so the amounts may depend on that assumed depth", "550 °C": "etching", "575 to 650 °C": "etching; a dose converts or removes nearly all of the main solid within reach, so the amounts may depend on that assumed depth"}, "°C": [100, 150, 200, 250, 300, 350, 400], "Hf in a cycle": [0, 0, 0, 0, 0, 0, -0.01], "Si in a cycle": [-0.0085, 0, 0, 0, 0, 0, -0.01], "Hf from the precursor alone": [0, 0, 0, 0, 0, 0, 0], "where_the_film_loses_almost_only_Si,_which_can't_last": "50 to 125 °C", "at_400_°C_where_the_cycles_give_no_growth": {"left_on_each_nm2": {"Cl*": 3.4}}}, "RPBE": {"outcomes": {"50 to 600 °C": "no growth of HfSi", "625 to 650 °C": "etching"}, "°C": [100, 150, 200, 250, 300, 350, 400], "Hf in a cycle": [0, 0, 0, 0, 0, 0, 0], "Si in a cycle": [0, 0, 0, 0, 0, 0.13, 0], "Hf from the precursor alone": [0, 0, 0, 0, 0, 0, 0], "still_changing_in_the_last_cycle": "350 to 375 °C", "at_400_°C_where_the_cycles_give_no_growth": {"left_on_each_nm2": {"Si*": 14}, "most_limiting_step": "HfF* → Hf* + F*, in the dose and purge of HfF4. Its barrier on the bare face is 1.61 eV. Made ten times faster both ways, it raises the growth a few cycles later from 1.7e-07 to 1.3e-06, the most of 31 tried that pile up no residue. Over the last 20 of 200 more cycles the mean growth is 1.3e-06 with that haste, and 1.3e-07 without. It makes a bare adatom, which real growth may not need."}}, "rev-vdW-DF2, if every adsorbate crowds every other": {"50 to 150 °C": "no growth of HfSi, with solid HfCl3 favoured", "175 to 450 °C": "no growth of HfSi", "475 to 550 °C": "etching", "575 to 650 °C": "etching; a dose converts or removes nearly all of the main solid within reach, so the amounts may depend on that assumed depth"}, "rev-vdW-DF2, if a metal atom can join or leave the film with one halogen, as at a kink": {"50 °C": "no growth of HfSi, with solid HfCl3 favoured", "75 to 275 °C": "no growth of HfSi", "300 to 375 °C": "etching", "400 to 650 °C": "etching; a dose converts or removes nearly all of the main solid within reach, so the amounts may depend on that assumed depth"}}, "one_simulated_cycle": {"about": "Cycle 100 of rev-vdW-DF2's simulation at 400 °C, on each nm². Only the largest amounts are given.", "doses": [{"dose": "HfF4", "gases_given_off_less_taken_up": {}, "left_after_its_purge": {"Cl*": 2.7}, "change_in_solids": {}}, {"dose": "Si2Cl6", "gases_given_off_less_taken_up": {"SiCl2(g)": 4.8, "Si2Cl6(g)": -2.4}, "left_after_its_purge": {"Cl*": 7.5}, "change_in_solids": {}}, {"dose": "H2", "gases_given_off_less_taken_up": {"HCl(g)": 4.8, "H2(g)": -2.4}, "left_after_its_purge": {"Cl*": 2.7}, "change_in_solids": {}}]}, "simulated_window_up_to_400_°C": {"rev-vdW-DF2": "none", "r²SCAN+rVV10": "none", "optB88-vdW": "none", "RPBE": "none", "agreement": "No functional has one.", "rev-vdW-DF2, if every adsorbate crowds every other": "none", "rev-vdW-DF2, if the steps whose tops weren't found have no barrier": "none", "rev-vdW-DF2, if a metal atom can join or leave the film with one halogen, as at a kink": "none"}}